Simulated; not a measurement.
{"formula": "ThH2I2", "space_group": "R-3m", "property": "refractive index and optical absorption", "method": {"name": "r²SCAN with spin–orbit coupling, by independent particles, with the shift that would give HSE06's gap without the coupling, and without excitons, local fields or phonons", "program": "dft", "known_error": "In our tests it missed 15 measured gaps of compounds of Tl, Pb or Bi by 0.4 eV on average, mostly too low, and eight refractive indices were 4% too high."}, "notes": ["Each transition is smeared by 0.1 eV, which limits how well an onset is placed.", "Local fields would lower the index and the absorption most for light polarised perpendicular to its layers. In our tests on four layered semiconductors, that index less the one within the layers was 0.2 to 0.6 too high, so a large birefringence may be half the real one, and a small one many times too small or of the wrong sign.", "The onsets share the error of HSE06's gap. In our tests on 150 semiconductors to which it gave 1 to 4 eV, HSE06 missed the measured gap by 0.3 eV on average, and was up to about 1 eV too narrow in ionic ones.", "The remaining notes are on the crystal's structure and ground state.", "The gap in r²SCAN+rVV10 is typically 20 to 30% too narrow, by our tests.", "With spin–orbit coupling a gap in r²SCAN+rVV10 is usually too narrow, so it needn't be nearer the real one than the gap without."], "values": {"refractive_index_at_long_wavelengths": 2.42, "electronic_permittivity": 5.88, "refractive_index_at_589_nm": 2.58, "refractive_index_at_589_nm_by_polarisation": {"across c": 2.59, "along c": 2.57}, "birefringence_at_long_wavelengths": 0.007, "birefringence_at_589_nm": 0.013, "abbe_number": null, "onset_of_direct_absorption_at_1_per_μm_eV": 2.73, "onset_above_band_gap_eV": 0.12, "onset_of_direct_absorption_at_10_per_μm_eV": 3.4, "direct_absorption_at_589_nm_per_μm": 0, "efficiency_of_an_ideal_solar_cell_0.5_μm_thick_by_direct_absorption_percent": 8.2}, "structure": {"cell": {"a": 3.957, "c": 26.714}, "sites": [["Th", "3a", 0, 0, 0], ["H", "6c", 0, 0, 0.3179], ["I", "6c", 0, 0, 0.4235]], "relaxed_in": "r²SCAN+rVV10", "starting_structure": "a calculated one from the Alexandria database"}, "ground_state": {"method": "r²SCAN+rVV10", "program": "dft", "energy_above_hull_meV_per_atom": 14, "magnetic_order": "none"}, "notes_on_the_results": {"notes": ["Every transition is moved up by 0.32 eV, which without the coupling would make the least direct gap 3.03 eV, as in HSE06. The coupling narrows r²SCAN's least direct gap by 0.42 eV, to 2.29 eV, which the shift makes 2.62 eV. It narrows r²SCAN's band gap by 0.42 eV, and the same change turns the 3.03 eV in HSE06 into 2.62 eV.", "Some polarisation reaches 1 per μm at 2.62 eV, and at 2.90 eV all of them do, a spread of 0.28 eV. By axis, it is first reached at 2.90 eV across c and 2.62 eV along c.", "Up to 10 eV, the mean ε₂, smoothed by 0.1 eV, has a peak of 11 at 5.8 eV.", "The mean index rises by 0.1601 from 656 to 486 nm, for an Abbe number of 9.9, which doesn't count, since the crystal absorbs at or near those wavelengths.", "Sunlight (AM1.5G) offers 4.9 mA/cm² above the band gap of 2.62 eV, of which a film 500 nm thick on a mirror, with no reflection at its front, absorbs 3.8. With only the radiative loss of a perfect absorber with that gap, a film's efficiency would be 8.2%.", "Without the coupling, by the same functional and shift, absorption would reach 1 per μm at 3.03 eV, which is at its band gap of 3.03 eV; the index at 589 nm would be 2.57; the Abbe number would be 11.9; a film's efficiency would be 4.1%.", "The remaining notes are on the crystal's structure and ground state.", "The crystal lies 14 meV per atom above another structure of this formula, one from our own calculations in space group P-3m1."]}, "run_times": {"this_property": ["r²SCAN single point, 2 runs (5 atoms): 6 s (100 k-points) and 9 s (392 k-points) on 4 vCPUs (AMD EPYC).", "r²SCAN single point with band energies, 2 runs (5 atoms, 100 k-points): 7 s (bands at 60 k-points) and 7 s (bands at 7 k-points) on 4 vCPUs (AMD EPYC).", "HSE06 single point with band energies (5 atoms, 100 k-points, bands at 3 k-points): 12 s on 16 vCPUs (AMD EPYC).", "r²SCAN+SOC single point with band energies (5 atoms, 100 k-points, with a search for the band edges over many further k-points): 6 s on 16 vCPUs (AMD EPYC).", "r²SCAN+SOC single point with independent-particle optics (5 atoms, 200 k-points, 25,000-point k-mesh for the optics, 70 empty bands): 9.9 min on 32 vCPUs (AMD EPYC).", "r²SCAN single point with independent-particle optics (5 atoms, 200 k-points, 25,000-point k-mesh for the optics, 35 empty bands): 2.3 min on 16 vCPUs (Intel Xeon).", "r²SCAN single point with independent-particle optics (5 atoms, 196 k-points, 35 empty bands, k·p interpolation between the k-points): 2.4 min on 4 vCPUs (AMD EPYC).", "Together these used 6.2 vCPU-hours."]}}